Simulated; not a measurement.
{"formula": "CdZnSe2", "space_group": "R3m", "property": "point defect", "of": {"defect": "Se on Cd's site"}, "method": {"name": "HSE06 supercell at one k-point, with the atoms held where r²SCAN+rVV10 left them after a search in PBEsol, and corrected for its size", "program": "VASP 6.6.1, with our DFT code for the band gap and the permittivities, and pydefect 0.10.1 for the correction"}, "notes": ["Charges from +4 to −2 were calculated, in a supercell of 48 atoms whose images lie 11.0 Å apart. There, at one mean-value k-point, away from Γ, VASP relaxed 29 defect structures with PBEsol, and then, with r²SCAN+rVV10, the best at each charge that the defect held. A relaxation stops, often at its first step in the second functional, once it is predicted to gain under 4 meV more in the first or 8 meV in the second, and that gain is counted. One that runs out of steps may have up to 50 meV left. The size correction (after Kumagai and Oba) uses a static permittivity of 9.6 to 10.0 by axis.", "Only the nearest neighbours are listed, so longer bonds may be left out.", "The remaining notes are on the crystal's structure and ground state.", "The gap in r²SCAN+rVV10 is typically 20 to 30% too narrow, by our tests."], "caution": "Some of these results are doubtful; see the notes after them.", "values": {"host_band_gap_eV": 1.73, "stable_charges": [2, 1, 0, -2], "further_charges_may_be_stable": true, "transition_levels": [{"charges": "+2/+1", "above_valence_band_eV": 0.25, "below_conduction_band_eV": 1.47}, {"charges": "+1/0", "above_valence_band_eV": 0.47, "below_conduction_band_eV": 1.26}, {"charges": "0/-2", "above_valence_band_eV": 1.59, "below_conduction_band_eV": 0.14}]}, "structure": {"cell": {"a": 4.135, "c": 20.51}, "sites": [["Cd", "3a", 0, 0, 0], ["Zn", "3a", 0, 0, 0.4974], ["Se", "3a", 0, 0, 0.1282], ["Se", "3a", 0, 0, 0.6161]], "relaxed_in": "r²SCAN+rVV10", "starting_structure": "a calculated one from the Materials Project"}, "ground_state": {"method": "r²SCAN+rVV10", "program": "our DFT code", "energy_above_hull_meV_per_atom": 27, "magnetic_order": "none"}, "notes_on_the_results": {"notes": ["VASP then ran HSE06 on five of the defect's structures and on the perfect cell, with the atoms held. Those are the states that were stable in r²SCAN or might become so, and the hybrid hasn't tested any other charge. The valence-band top is the perfect cell's highest level, moved by r²SCAN's step from its k-point to the true top, and the gap of 1.7 eV is HSE06's by our DFT code.", "As the Fermi level rises through the gap, the defect's charge goes from +2 to +1, then 0, then −2. (+2/+1) lies 0.25 eV above the valence-band top and 1.47 eV below the conduction-band bottom. (+1/0) lies 0.47 eV above the valence-band top and 1.26 eV below the conduction-band bottom. (0/−2) lies 1.59 eV above the valence-band top and 0.14 eV below the conduction-band bottom. It takes more than one electron at once, but there the charge −1 lies 0.10 eV higher, so near that a negative U isn't shown.", "Counting from the valence-band top, the study from r²SCAN+rVV10's energies, in the same gap, has (+2/+1) at 0.20 eV; (+1/0) at 0.50 eV; (0/−2) at 1.47 eV.", "At a charge of +2, it has 4 Se at 2.49 to 2.88 Å, where Cd had 4 Se at 2.60 to 2.63 Å. At a charge of +1, with one unpaired electron and 84% of the atoms' spin on two Se, it has 4 Se at 2.48 to 2.97 Å, where Cd had 4 Se at 2.60 to 2.63 Å, and lies 0.6 Å off the site. At a charge of 0, it has 3 Se at 2.51 to 2.57 Å, where Cd had 4 Se at 2.60 to 2.63 Å (of which 1 Se is now 3.58 Å away), and lies 1.0 Å off the site. At a charge of −2, it has 1 Se at 2.39 Å and 1 Zn at 2.42 Å, where Cd had 4 Se at 2.60 to 2.63 Å (of which 3 Se are now 3.03 to 3.58 Å away), and lies 1.7 Å off the site, and one Se atom has moved 1.0 Å away from the defect's site.", "That near the valence-band top, and at so high a charge, (+2/+1) may not lie in the gap at all, given the error of the correction for the cell's size. That near the conduction-band bottom, and at so high a charge, (0/−2) may not lie in the gap at all, given the error of the correction for the cell's size.", "The charge +1 is stable by only 0.11 eV, which is within this method's error, so it may not be stable at all.", "The remaining notes are on the crystal's structure and ground state.", "Another structure of this formula, one built by analogy in space group I-42d, lies 23 meV per atom below the crystal."], "on_the_method": {"known_error": "This sort of defect wasn't checked systematically, but donors' levels deeper than 0.1 eV were 0.3 eV from measured ones on average, and anion vacancies' 0.5 eV."}}, "run_times": {"this_property": ["Our DFT code, r²SCAN single point, 2 runs (4 atoms): 5 s (108 k-points) and 7 s (392 k-points) on 4 vCPUs (AMD EPYC).", "Our DFT code, r²SCAN single point with band energies, 2 runs (4 atoms, 108 k-points): 4 s (bands at 3 k-points) and 7 s (bands at 68 k-points) on 4 vCPUs (AMD EPYC).", "Our DFT code, HSE06 single point (4 atoms, 196 k-points): 29 s on 16 vCPUs (Intel Xeon).", "Our DFT code, r²SCAN single point with band energies (4 atoms, 196 k-points, bands at 4 k-points): 8 s on 4 vCPUs (Intel Xeon).", "Our DFT code, r²SCAN DFPT Γ-point phonons, permittivity and Born charges with their ground state (4 atoms, 256 k-points, 864-point k-mesh for the density and further k-points of its own for the field's response): 17 s on 16 vCPUs (AMD EPYC).", "pydefect, finite-size charge corrections, 31 runs: 2 to 3 s each on 4 vCPUs (AMD EPYC), summing to 73 s.", "Its runs, timed or not, include those on the perfect crystal, and the semilocal search for the defect's structures."]}}